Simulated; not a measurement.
{"formula": "Sr2CaAg2", "space_group": "P4/mbm", "property": "plasma frequency and Fermi velocity", "method": {"name": "r²SCAN", "program": "The DFT code and BoltzTraP2 26.3.1", "known_error": "In our tests on 28 metals, its plasma frequencies missed the measured ones by 13% in the median and were mostly too high, most of all in the magnets Fe and FeSn, at 1.7 and 2.6 times the measured."}, "notes": ["BoltzTraP2 interpolated the bands from 1092 irreducible k-points. The sums over the Fermi surface are at 300 K, without spin–orbit coupling. The plasma frequency is Drude's, unscreened. All electrons are taken to have one mean free path λ, which isn't calculated. Correlations that make electrons heavier are left out."], "structure": {"cell": {"a": 8.428, "c": 4.621}, "sites": [["Sr", "4g", 0.1692, 0.6692, 0], ["Ca", "2b", 0, 0, 0.5], ["Ag", "4h", 0.378, 0.878, 0.5]], "relaxed_in": "r²SCAN", "starting_structure": "a calculated one from the Open Quantum Materials Database"}, "values": {"plasma_frequency_eV": 3.12, "rms_fermi_velocity_1e5_m_per_s": 3.9, "resistivity_times_mean_free_path_1e-16_ohm_m2": 21.8, "lowest_plasma_frequency_eV": 3.05, "highest_plasma_frequency_eV": 3.15, "resistivity_times_mean_free_path_along_best_axis_1e-16_ohm_m2": 20.6, "resistivity_times_mean_free_path_along_worst_axis_1e-16_ohm_m2": 24.9}, "ground_state": {"method": "r²SCAN", "program": "dft", "energy_above_hull_meV_per_atom": 4, "magnetic_order": "none"}, "notes_on_the_results": {"notes": ["The plasma frequency is 3.15 eV in the ab plane and 3.05 along c, with a root mean square of 3.12. On their own k-mesh, these sums have 0.80 states per eV and atom at the Fermi level.", "The resistivity times λ is 20.6 × 10⁻¹⁶ Ω m² in the ab plane and 24.9 along c, with a harmonic mean of 21.8."]}, "run_times": {"this_property": ["r²SCAN single point with band energies (10 atoms, 160 k-points, bands at 36 k-points): 23 s on 4 vCPUs (AMD EPYC).", "r²SCAN single point with band energies, 8 runs (10 atoms, 160 k-points): from 12 s (bands at 175 k-points) to 40 s (bands at 1,092 k-points) on 16 vCPUs (AMD EPYC), summing to 2.8 min.", "BoltzTraP2, band interpolation and Boltzmann transport, 5 runs (10 atoms): from 2 s (6 bands, 36 irreducible k-points) to 11 s (7 bands, 1,092 irreducible k-points) on 4 vCPUs (AMD EPYC), summing to 23 s.", "Together these used 48 vCPU-minutes."]}}